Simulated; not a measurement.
{"formula": "Sr2InSe4", "space_group": "P-1", "property": "refractive index and optical absorption", "method": {"name": "r²SCAN+rVV10 by independent particles, moved to HSE06's gap, without excitons, local fields, phonons or spin–orbit coupling", "program": "dft", "known_error": "In our tests on 54 crystals with direct gaps over 1.2 eV, it missed the refractive index measured below the gap by 3% on average, while Abbe numbers were about a quarter too high, and absorption near the edge was often only half the measured."}, "notes": ["Local fields, which are strong in a molecule or a molecular ion, would lower the index most along its bonds, and can halve the birefringence.", "The onsets share the error of HSE06's gap. In our tests on 150 semiconductors to which it gave 1 to 4 eV, HSE06 missed the measured gap by 0.3 eV on average, and was up to about 1 eV too narrow in ionic ones.", "Coordinates of k are in the reciprocal axes of the conventional cell.", "The remaining notes are on the crystal's structure and ground state.", "The gap in r²SCAN+rVV10 is typically 20 to 30% too narrow, by our tests."], "caution": "Some of these results are doubtful; see the notes after them.", "values": {"refractive_index_at_long_wavelengths": 2.42, "electronic_permittivity": 5.85, "refractive_index_at_589_nm": 2.6, "refractive_index_at_589_nm_by_polarisation": {"nearly perpendicular to the ac plane": 2.48, "at 13° from c": 2.62, "nearly perpendicular to the bc plane": 2.68}, "birefringence_at_long_wavelengths": 0.094, "birefringence_at_589_nm": 0.201, "abbe_number": null, "onset_of_direct_absorption_at_1_per_μm_eV": 1.88, "onset_above_band_gap_eV": 0.09, "onset_of_direct_absorption_at_10_per_μm_eV": 3.33, "direct_absorption_at_589_nm_per_μm": 1.2, "efficiency_of_an_ideal_solar_cell_0.5_μm_thick_by_direct_absorption_percent": 20.1}, "structure": {"cell": {"a": 6.192, "b": 10.099, "c": 13.153, "alpha": 104.54, "beta": 90.32, "gamma": 90.75}, "sites": [["Sr", "2i", 0.2405, 0.0825, 0.3712], ["Sr", "2i", 0.2538, 0.6222, 0.4786], ["Sr", "2i", 0.2555, 0.4353, 0.1103], ["Sr", "2i", 0.2587, 0.8866, 0.8473], ["In", "2i", 0.1583, 0.8027, 0.105], ["In", "2i", 0.323, 0.2079, 0.698], ["Se", "2i", 0.0567, 0.3605, 0.31], ["Se", "2i", 0.2629, 0.2121, 0.8918], ["Se", "2i", 0.2422, 0.3311, 0.5583], ["Se", "2i", 0.2437, 0.0514, 0.1146], ["Se", "2i", 0.2449, 0.616, 0.9414], ["Se", "2i", 0.2596, 0.9477, 0.609], ["Se", "2i", 0.2513, 0.7466, 0.2824], ["Se", "2i", 0.4445, 0.3608, 0.3083]], "relaxed_in": "r²SCAN+rVV10", "starting_structure": "a guess, made by putting other elements into a known structure and scaling its cell"}, "ground_state": {"method": "r²SCAN+rVV10", "program": "dft", "energy_above_hull_meV_per_atom": 48, "magnetic_order": "none"}, "notes_on_the_results": {"notes": ["Every transition is moved up by 0.59 eV, which makes the least direct gap 1.79 eV, as in HSE06. That is also its band gap.", "The transition across r²SCAN+rVV10's least direct gap, at the zone-boundary point k = (0.5, 0, 0), is weak: its Kane energy 2|p|²/m is 0.07 eV, as a mean over polarisations. Several states lie at each end, and the Kane energy is summed over those at one end. The first transition at that point whose mean Kane energy is 1 eV or more lies 2.34 eV higher.", "Some polarisation reaches 1 per μm at 1.81 eV, and at 2.65 eV all of them do, a spread of 0.84 eV. The first polarisation lies nearly perpendicular to the ac plane and the last at 10° from b, 23° apart. In between, the strongest absorption falls back to 1.7 per μm, at 1.98 eV.", "Up to 9 eV, the mean ε₂, smoothed by 0.1 eV, has a peak of 10 at 6.2 eV.", "Light of 589 nm lies above the direct gap, so the index there is the real part of a complex one, which we haven't tested and which can change fast with the wavelength. The mean index rises by 0.0843 from 656 to 486 nm, for an Abbe number of 19.0, which doesn't count, since the crystal absorbs at or near those wavelengths.", "Sunlight (AM1.5G) offers 20.0 mA/cm² above the band gap of 1.79 eV, of which a film 500 nm thick on a mirror, with no reflection at its front, absorbs 14.8. With only the radiative loss of a perfect absorber with that gap, a film's efficiency would be 20.1%."]}, "run_times": {"this_property": ["HSE06 single point with band energies (28 atoms, 8 k-points, bands at 5 k-points): 53 s on 32 vCPUs (Intel Xeon).", "r²SCAN+rVV10 single point with independent-particle optics (28 atoms, 24 k-points, 12-point k-mesh for the optics, 375 bands, k·p interpolation between the k-points): 2.7 min on 16 vCPUs (Intel Xeon).", "r²SCAN+rVV10 single point with independent-particle optics (28 atoms, 24 k-points, 1 k-point for the optics, 84 empty bands): 71 s on 16 vCPUs (Intel Xeon).", "Together these used 90 vCPU-minutes."]}}